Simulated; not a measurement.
{"formula": "C12H24B2F8Na5NdO21", "space_group": "R32", "property": "Bader charges", "method": {"name": "r²SCAN+rVV10, with Bader's analysis of the density", "program": "our DFT code", "known_error": "In our tests on ten compounds of lanthanides with 4f in the core, our DFT code's charge on the lanthanide was 0.03 to 0.08 e higher than VASP's, and no other element's differed by more."}, "notes": ["Sites are numbered by element in the order of the structure's list, and are given only where an element's atoms differ by 0.05 e or more.", "A Bader charge is not an oxidation state: in a salt it's usually smaller, and in an alloy it also counts how the atoms share the space.", "Our own script averages the atoms' charges, and gives any maximum of the density on a bond between two like atoms of a non-metal or metalloid to those atoms.", "The remaining notes are on the crystal's structure and ground state.", "Nd is calculated as trivalent, with its 4f electrons held in the core, so their moment and levels are left out. Its PAW file is pslibrary's, regenerated with an added f projector that was set by agreement with VASP.", "The gap in r²SCAN+rVV10 is usually too narrow, but the 4f levels that are left out, above all Pr's and Tb's, can really lie inside a wide gap, and make the real one narrower still."], "caution": "The crystal's structure or ground state is in some doubt; see the notes after the results.", "structure": {"cell": {"a": 9.41, "c": 28.049}, "sites": [["Na", "6c", 0, 0, 0.3094], ["Na", "9d", 0.3076, 0, 0], ["Nd", "3b", 0, 0, 0.5], ["H", "18f", 0.0137, 0.5869, 0.4462], ["H", "18f", 0.0098, 0.8501, 0.1806], ["H", "18f", -0.0468, 0.6898, 0.3689], ["H", "18f", 0.0941, 0.2096, 0.606], ["B", "6c", 0, 0, 0.0656], ["C", "18f", -0.0083, 0.4825, 0.0999], ["C", "18f", 0.0305, 0.7603, 0.1997], ["O", "9e", 0.7318, 0, 0.5], ["O", "18f", 0.0298, 0.2043, 0.4421], ["O", "18f", 0.0736, 0.8484, 0.6368], ["O", "18f", 0.0737, 0.2352, 0.2676], ["F", "6c", 0, 0, 0.1152], ["F", "18f", 0.0743, 0.9118, 0.9514]], "relaxed_in": "r²SCAN+rVV10", "starting_structure": "a measured one from the Crystallography Open Database"}, "values": {"mean_charges_e": {"Na": 0.9, "Nd": 2.34, "H": 0.35, "B": 2.52, "C": 1.1, "O": -1.26, "F": -0.87}, "charges_of_unlike_sites_e": {"H1": 0.09, "H2": 0.08, "H3": 0.6, "H4": 0.63, "C1": 1.76, "C2": 0.44, "O1": -1.16, "O2": -1.29, "O3": -1.25, "O4": -1.3}, "mean_basin_volumes_Å3": {"Na": 8.1, "Nd": 15.0, "H": 4.2, "B": 1.0, "C": 6.4, "O": 16.2, "F": 15.6}}, "ground_state": {"method": "r²SCAN+rVV10", "program": "our DFT code", "energy_above_hull_meV_per_atom": 119, "magnetic_order_without_4f_moments": "none"}, "notes_on_the_results": {"notes": ["The basins leave out 3% of the cell, where the density is under 0.001 electrons per bohr³.", "The remaining notes are on the crystal's structure and ground state.", "Its volume ends 7% smaller than in the measured structure from which it began."]}, "run_times": {"this_property": ["Our DFT code, r²SCAN+rVV10 single point with Bader charges (73 atoms, 4×4×4 k-mesh): 65 s on 16 vCPUs (AMD EPYC)."]}}